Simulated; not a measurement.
{"formula": "Hg2CdSe3", "space_group": "Cc", "property": "surface energy and work function", "of": {"face": "(1 1 0)", "terminations": ["Hg, with Se at 0.27 Å, Hg at 1.03 Å, Se at 1.31 Å and Cd at 2.07 Å beneath it as cut", "Se, with Hg at 0.25 Å, Se at 1.04 Å, Hg at 1.29 Å, Se at 2.06 Å and Cd at 2.32 Å beneath it as cut"]}, "method": {"name": "r²SCAN+rVV10 on a slab", "program": "dft", "known_error": "In our r²SCAN tests, work functions were 0.2 eV too low on average and up to 0.7 (37 faces of 16 crystals), and five elements' mean surface energies within 21% of measurement; compounds' are untested."}, "notes": ["The surface stress is rough: in our test on one face of a metal, it went from 0.8 to 1.9 N/m with the mesh and the thickness.", "The cut breaks 9.0 Hg–Se (2.66 Å) bonds per nm², for the two new faces together.", "The slab's two sides differ, so its energy and stress are their means, and any pair of numbers is in the order of the terminations.", "The slab is bare and stoichiometric. A learned potential (PET-OMat) chose its cut and starting positions, from which r²SCAN+rVV10 relaxed it, with its middle held. A reconstruction may have been missed, and no other thickness was tried.", "The values leave out spin–orbit coupling."], "caution": "Some of these results are doubtful; see the notes after them.", "structure": {"cell": {"a": 7.507, "b": 13.003, "c": 7.514, "beta": 109.53}, "sites": [["Hg", "4a", 0.001, 0.0832, 0.0008], ["Hg", "4a", 0, 0.2505, 0.5], ["Cd", "4a", 0.5001, 0.0833, 0.4993], ["Se", "4a", 0.3737, 0.4163, 0.1246], ["Se", "4a", 0.377, 0.082, 0.1266], ["Se", "4a", 0.3762, 0.249, 0.6243]], "relaxed_in": "r²SCAN+rVV10", "starting_structure": "a calculated one from the Alexandria database", "slab": {"atoms": 24, "thickness_A": 12.4, "surface_cell": {"a": 7.51, "b": 7.51, "gamma": 80.4}}}, "values": {"mean_surface_energy_J_per_m2": 0.43, "work_function_eV": null, "mean_tensile_surface_stress_averaged_over_directions_N_per_m": 0.1, "outer_atoms_move_out_from_slab_middle_A": [{"Hg": -1.05}, {"Se": 0.03}]}, "ground_state": {"method": "r²SCAN+rVV10", "program": "dft", "energy_above_hull_meV_per_atom": 20, "magnetic_order": "none"}, "notes_on_the_results": {"notes": ["The crystal has next to no gap, but the slab has one of 0.27 eV, and its Fermi level is taken at the middle of that. So its levels are unreliable, and aren't given as values.", "Relaxing moves Hg atoms by up to 1.2 Å, so the values are of a face that has rearranged, and may no longer end as it was cut.", "Another cut of this face gives 0.44 J/m², as the mean of its two sides.", "The remaining notes are on the crystal's structure and ground state.", "The ground state's bands, in r²SCAN+rVV10, touch or overlap only slightly, and that functional can close a real gap."]}, "run_times": {"this_property": ["The learned potential PET-OMat, first guess at the structure, which DFT may not use (12 atoms): 13 s on 4 vCPUs (Intel Xeon).", "The learned potential PET-OMat, screening and relaxations of candidate slabs, 3 runs (at most 112 atoms): from 52 s (1 face) to 4.6 min (15 faces) on 16 vCPUs, summing to 7.9 min.", "r²SCAN+rVV10 relaxation in a fixed cell, 2 runs (24 atoms, 25 k-points, cell with vacuum): 56 s (5 steps) and 85 s (8 steps) on 16 vCPUs (AMD EPYC).", "r²SCAN+rVV10 relaxation in a fixed cell, 2 runs (24 atoms, 25 k-points, cell with vacuum, 7 steps): 7 s each on one H100 GPU.", "r²SCAN+rVV10 single point, 2 runs: 6 s (24 atoms, 64 k-points, cell with vacuum) and 6 s (12 atoms, 704 k-points) on one H100 GPU.", "r²SCAN+rVV10 single point, 2 runs: 6.7 min (24 atoms, 64 k-points, cell with vacuum) and 7.6 min (12 atoms, 640 k-points) on 4 vCPUs (Intel Xeon).", "r²SCAN+rVV10 single point, 2 runs (24 atoms, 64 k-points, cell with vacuum): 83 s each on 16 vCPUs (AMD EPYC).", "r²SCAN+rVV10 single point with band energies (24 atoms, 64 k-points, bands at 20 k-points, cell with vacuum): 3.0 min on 16 vCPUs (Intel Xeon).", "r²SCAN+rVV10 single point with band energies, 2 runs (24 atoms, 64 k-points, bands at 20 k-points, cell with vacuum): 1.8 to 2.1 min each on 16 vCPUs (AMD EPYC).", "r²SCAN+rVV10 relaxation in a fixed cell, 2 runs (48 atoms, 15 k-points, cell with vacuum): 3.2 min (7 steps) and 8.2 min (15 steps) on 16 vCPUs (AMD EPYC).", "r²SCAN+rVV10 single point, 3 runs: from 2.5 min (48 atoms, 40 k-points, cell with vacuum) to 4.1 min (24 atoms, 400 k-points) on 16 vCPUs (AMD EPYC), summing to 9.8 min.", "Together these used 12 vCPU-hours and 27 s of an H100.", "These runs were for 6 cuts of its faces together."]}}